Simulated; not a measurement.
{"formula": "CaB2O4", "space_group": "Pccn", "property": "surface energy and band edges", "of": {"face": "(1 0 0)", "termination": "CaO (out of CaO3), with B at 1.23 Å, 2 O (out of CaO3) at 1.81 Å, B2O2 at 3.02 Å and CaO3 at 4.20 Å beneath it as cut"}, "method": {"name": "r²SCAN on a slab, with HSE06 for the band edges that are marked so", "program": "dft", "known_error": "In our tests on ten faces, ionisation energies were on average 0.4 eV off in HSE06 and 0.8 in r²SCAN, and up to 1.1 and 1.7 too low (MgO), and seven faces' affinities 0.3 and 0.4 eV off on average, and up to 0.9 and 1.2; the surface energy is untested."}, "notes": ["The band edges are the crystal's own, and leave out the face's states in the gap.", "The cut isn't flat, but goes round some atoms.", "The cut breaks 23.1 Ca–O (2.40 to 2.55 Å) bonds per nm², for the two new faces together.", "The slab is bare and stoichiometric. A learned potential (PET-OMat) chose its cut and starting positions, from which r²SCAN relaxed it, with its middle held. A reconstruction may have been missed.", "The remaining notes are on the crystal's structure and ground state.", "The gap in r²SCAN is typically 20 to 30% too narrow, by our tests."], "caution": "Some of these results are doubtful; see the notes after them.", "values": {"surface_energy_J_per_m2": 1.03, "ionisation_energy_eV": 3.49, "electron_affinity_eV": -3.2, "ionisation_energy_hse06_eV": 4.27, "electron_affinity_hse06_eV": -3.63, "filled_surface_states_above_valence_top_eV": 0.35, "tensile_surface_stress_averaged_over_directions_N_per_m": 0.4, "outer_atoms_move_out_from_slab_middle_A": {"O": 0.03, "Ca": -0.24}}, "structure": {"cell": {"a": 8.361, "b": 13.825, "c": 5.008}, "sites": [["Ca", "8e", 0.1159, 0.1435, 0.1219], ["B", "8e", 0.0363, 0.6374, 0.8739], ["B", "8e", 0.2456, 0.5501, 0.1281], ["O", "8e", 0.1006, 0.6093, 0.1126], ["O", "8e", 0.1054, 0.1861, 0.6297], ["O", "8e", 0.1109, 0.6133, 0.6403], ["O", "8e", 0.2416, 0.0091, 0.8779]], "relaxed_in": "r²SCAN", "starting_structure": "a measured one from the Crystallography Open Database", "slab": {"atoms": 168, "thickness_A": 25.1, "surface_cell": {"a": 5.01, "b": 13.82, "gamma": 90.0}}}, "ground_state": {"method": "r²SCAN", "program": "dft", "energy_above_hull_meV_per_atom": 0, "magnetic_order": "none"}, "notes_on_the_results": {"notes": ["The electron affinity lies outside the usual range, so it may be wrong.", "The slab's lowest empty level lies 3.8 eV below the crystal's conduction band. It isn't counted as a state of the face, since it is bound by under 0.7 eV, if at all, and so probably spreads into the vacuum.", "The gap is wider than any in our tests, so the band edges may be off by more than in those."]}, "run_times": {"this_property": ["The learned potential PET-OMat, first guess at the structure, which DFT may not use (56 atoms): 14 s on 4 vCPUs (AMD EPYC).", "The learned potential PET-OMat, screening and relaxations of candidate slabs, 4 runs: from 4.2 min (at most 128 atoms, 1 face) to 22 min (at most 200 atoms, 8 faces) on 16 vCPUs, summing to 40 min.", "r²SCAN relaxation in a fixed cell, 6 runs (cell with vacuum): from 23 s (56 atoms, 8 k-points, 5 steps) to 91 s (168 atoms, 8 k-points, 6 steps) on 16 vCPUs (AMD EPYC), summing to 5.2 min.", "r²SCAN single point, 11 runs: from 10 s (56 atoms, 24 k-points) to 82 s (168 atoms, 8 k-points, cell with vacuum) on 16 vCPUs (AMD EPYC), summing to 5.9 min.", "r²SCAN single point (56 atoms, 6 k-points, cell with vacuum): 36 s on 4 vCPUs (AMD EPYC).", "r²SCAN single point with band energies, 3 runs (cell with vacuum): from 2.1 min (112 atoms, 12 k-points, bands at 22 k-points) to 3.3 min (168 atoms, 8 k-points, bands at 18 k-points) on 16 vCPUs (AMD EPYC), summing to 8.1 min.", "r²SCAN single point with band energies (56 atoms, 18 k-points, bands at 1 k-point): 25 s on 4 vCPUs (AMD EPYC).", "HSE06 single point with band energies (56 atoms, 18 k-points, bands at 1 k-point): 36 s on 32 vCPUs (AMD EPYC).", "HSE06 single point, 3 runs (cell with vacuum): from 65 s (56 atoms, 6 k-points) to 1.8 min (112 atoms, 3 k-points) on 16 vCPUs (AMD EPYC), summing to 4.2 min.", "Together these used 17 vCPU-hours.", "These runs were for 3 cuts of its faces together."]}}